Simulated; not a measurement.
{"what": "The passage of one V atom through monolayer 1H-WSe₂ with a vacancy of one W and all its six Se neighbours.", "series": ["Metals through monolayer 1H-WSe₂ with a vacancy of one W and all its six Se neighbours (the metal changes)", "V through openings in monolayer 1H-WSe₂ (the opening changes)"], "method": "Plane-wave PAW DFT in our DFT code, with a smooth cutoff about 450 eV, Gaussian smearing of 0.01 eV, a dipole correction and a search for lower electronic states at each minimum and top. Structures, and every value that names no other method, are from r²SCAN+rVV10 on Γ alone, at its own lattice constant. The values of HSE06+rVV10, rev-vdW-DF2, RPBE are single points at those structures, and not their own minima or saddles. HSE06's rVV10 has our DFT code's own fitted damping. RPBE has no dispersion. Each value under energies includes the change that r²SCAN+rVV10 gave on a Γ-centred 3×3 k-mesh. The periodic cell is neutral, with one guest, and the sheet free-standing, with no substrate, metal film or field. Energies are static, with no zero-point or thermal terms, and with collinear spin and no spin–orbit coupling.", "search": "The learned potential PET-MAD-S 1.6 proposed the structures: it dropped the atom on up to ten spots of each face (or of one, where they're alike) and put it at 16 random places in the sheet, all within 3.9 Å of the defect's middle. The minima and tops given here were then relaxed in r²SCAN+rVV10, with every atom free and the cell fixed, the tops by a climbing elastic band. The atom was also dropped into the widest channel, and straight over the potential's best landing, in r²SCAN+rVV10 itself. The path is the lowest over all those hops, which may be joined through copies by symmetry. Hops that looked far lower than the highest weren't climbed. No path was tried on which the atom stays behind in place of one of the sheet's, so a lower route may exist.", "lab_check": "The barriers are unchecked, as we found no measured one for a metal's passage through a known opening. Against related measurements, mostly on supported sheets or bulk crystals, r²SCAN+rVV10 missed two of our marks. Taking a top under the free atom's energy plus 0.3 eV as passable, it gave 4 of 5 reported outcomes (3 of them inferred with DFT's help), but not the only one that was blocked, Au at bilayer silica. For K on graphene it gave a binding 46% (0.46 eV) stronger, and a height just over 7% lower, than those on graphite, against marks of 25% and 7%. It met our marks on 6 bond lengths in graphene's holes (1.2% off on average; 4 are EXAFS fits of N-doped carbon powders) and on adatoms' sites and magnetism (5 of 6 right, but not Co's site).", "known_errors": "The search can miss a lower path or minimum. A second one, with other random starts and twice the effort, moved 5 of 58 random cases' barriers by over 0.1 eV: one down by 0.4 eV (53%), and four up by 8 to 14%. Another learned potential led DFT to a barrier over 0.1 eV lower in 2 of 27 (by 4 to 5%), and to such a deeper minimum in 1 of 28 (by 7% of its binding). Cells about twice as large moved 10 barriers by 0.05 eV on average (1.5% of their mean, but 45% of the smallest), and their binding energies by up to 7%, though the cases that depend most on the k-mesh weren't among them. In 4 cases VASP, on the same structures, differed by up to 0.02 eV in the barrier (at most 8%) and up to 0.13 eV in the binding energy (29% of that one).", "definitions": "A minimum counts if the guest has pulled none of the sheet's atoms from its place and lies within 4.7 Å of the defect's axis, or else only where no other was found. A landing is the lowest such one that an atom dropped from that side relaxed into, which can lie within the sheet, or at which the proposed paths stopped at over 2.2 Å from the middle on that side, if the way from there has the same top. A barrier is the path's top over that landing, so it leaves out the energy to get away again afterwards. The binding energy is the free atom's and the empty sheet's, less that of the deepest minimum that counts, which needn't lie on the path. A height is over the sheet's middle plane, as that lies about the atom. The solid metal is bcc V.", "empty_sheet": {"cell": "W26Se48", "unstrained_lattice_constant_A": 3.299, "faces_are_alike": true, "widest_straight_channel_radius_to_the_nuclei_A": 3.27, "cell_moment_muB": {"r²SCAN+rVV10": 0.0, "HSE06+rVV10": 0.0, "rev-vdW-DF2": 0.0, "RPBE": 0.0}, "highest_filled_and_lowest_empty_level_from_the_upper_vacuum_eV": {"r²SCAN+rVV10": [-5.24, -4.92], "HSE06+rVV10": [-5.53, -4.79]}, "about": "This is the lowest form that was found from starts near the plain cut. One whose atoms have hopped to other sites could be lower.", "largest_move_as_the_opening_relaxed_A": 0.46}, "free_atom_moment_muB": {"r²SCAN+rVV10": 5.0, "HSE06+rVV10": 5.0, "rev-vdW-DF2": 5.0, "RPBE": 5.0}, "outcome": "In r²SCAN+rVV10 the opening holds the atom 4.5 eV more tightly than the perfect sheet does, not counting the sheet's own gain, so getting away costs more than passing. In its deepest minimum the guest has opened a bond of the sheet, and pushed one Se 2.7 Å from its site. That minimum still counts, as each atom keeps at least half of its bonds.", "energies": {"barrier_from_above_eV": {"r²SCAN+rVV10": 0.98, "HSE06+rVV10": 1.09, "rev-vdW-DF2": 0.88, "RPBE": 0.63}, "top_over_the_free_atom_eV": {"r²SCAN+rVV10": -5.54, "HSE06+rVV10": -5.06, "rev-vdW-DF2": -5.92, "RPBE": -5.36}, "top_over_the_solid_metal_eV": {"r²SCAN+rVV10": -0.63}, "deepest_minimum_over_an_adatom_on_the_perfect_sheet_eV": {"HSE06+rVV10": -4.94, "rev-vdW-DF2": -5.03, "RPBE": -4.84}, "top_over_an_adatom_on_the_perfect_sheet_eV": {"r²SCAN+rVV10": -4.0, "HSE06+rVV10": -3.85, "rev-vdW-DF2": -4.15, "RPBE": -4.21}}, "rates": {"about": "log₁₀ of the passages a second of an atom at the upper landing, by Arrhenius's law with an assumed, and not calculated, attempt frequency of 10¹³ per second. It leaves out getting away on the far side, and the atom's leaving by easier ways.", "at_100_C": {"r²SCAN+rVV10": -0.2, "HSE06+rVV10": -1.7, "rev-vdW-DF2": 1.1, "RPBE": 4.5, "spread_in_decades": 6.2}, "at_400_C": {"r²SCAN+rVV10": 5.7, "HSE06+rVV10": 4.8, "rev-vdW-DF2": 6.4, "RPBE": 8.3, "spread_in_decades": 3.4}}, "landing_from_above": {"height_A": 0.03, "nearest_neighbours_A": {"Se": [2.39, 2.59, 2.59], "W": [2.52, 2.58, 3.17, 3.29]}, "guest_hirshfeld_moment_muB": 1.3, "guest_bader_charge_e": 1.03, "sheet_bonds_opened": ["Se–W from 2.68 to 4.96 Å", "Se–W from 2.58 to 3.22 Å"], "sheet_bonds_made": ["Se–W from 4.67 to 2.78 Å"], "largest_move_of_a_sheet_atom_A": 2.68, "cell_moment_muB": {"r²SCAN+rVV10": 1.0, "HSE06+rVV10": 1.0, "rev-vdW-DF2": 1.0, "RPBE": 1.0}, "highest_filled_and_lowest_empty_level_from_the_upper_vacuum_eV": {"r²SCAN+rVV10": [-5.24, -4.59], "HSE06+rVV10": [-5.5, -4.55]}}, "top_of_the_path": {"height_A": -0.05, "nearest_neighbours_A": {"W": [2.58, 2.62, 3.24, 3.25], "Se": [2.64, 2.68]}, "guest_hirshfeld_moment_muB": 1.83, "guest_bader_charge_e": 0.97, "sheet_bonds_opened": ["Se–W from 2.68 to 3.34 Å"], "largest_move_of_a_sheet_atom_A": 0.74, "cell_moment_muB": {"r²SCAN+rVV10": 1.0, "HSE06+rVV10": 1.0, "rev-vdW-DF2": 1.0, "RPBE": 1.0}, "highest_filled_and_lowest_empty_level_from_the_upper_vacuum_eV": {"r²SCAN+rVV10": [-5.28, -5.06], "HSE06+rVV10": [-5.53, -4.99]}, "energy_of_bending_the_sheet_alone_eV": 0.65}, "path": {"about": "From above to below, in r²SCAN+rVV10, without the finer mesh. Energies count from the landing from above, and the images' include the smearing's entropy.", "steps": [{"minimum_eV": 0.0, "height_A": 0.03, "nearest_neighbours_A": {"Se": [2.39, 2.59, 2.59], "W": [2.52, 2.58, 3.17, 3.29]}}, {"hop": "climbed", "top_eV": 0.94, "images_height_A": [0.03, 0.17, 0.05, -0.05, -0.15, -0.03], "images_eV": [0.0, 0.34, 0.92, 0.94, 0.27, 0.0], "images_cell_moment_muB": [1.0, 1.0, 1.0, 1.0, 1.0, 1.0]}, {"minimum_eV": 0.0, "height_A": -0.03, "nearest_neighbours_A": {"Se": [2.39, 2.59, 2.59], "W": [2.52, 2.58, 3.17, 3.29]}}], "crosses_this_far_from_the_axis_A": 1.2, "higher_paths_tops_eV": [1.06]}, "structures": {"about": "Cartesian positions in Å, from r²SCAN+rVV10, of the guest and of 24 of the sheet's atoms about its way.", "cell": [[14.846, 8.572, 0.0], [-14.846, 8.572, 0.0], [0.0, 0.0, 17.0]], "empty": ["W 3.24 -0.38 0.00", "W -4.79 2.77 0.00", "Se -2.94 1.70 1.58", "Se -2.94 1.70 -1.58", "W -1.34 2.98 0.00", "Se -1.60 4.74 1.70", "Se -1.60 4.74 -1.70", "W 1.35 2.98 0.00", "Se 2.91 1.67 1.58", "Se 2.91 1.67 -1.58", "Se 1.60 4.74 1.71", "Se 1.60 4.74 -1.71", "W -1.91 -2.66 0.00", "Se 0.01 -3.35 1.58", "Se 0.01 -3.35 -1.58", "W 1.95 -2.62 0.00", "Se 3.32 -3.74 1.70", "Se 3.32 -3.74 -1.70", "W -4.96 -2.87 0.00", "Se -3.31 -3.75 1.71", "Se -3.31 -3.75 -1.71", "Se -4.90 -0.99 1.70", "Se -4.90 -0.99 -1.70", "W -3.25 -0.33 0.00"], "landing_from_above": ["V -1.08 0.57 -0.09", "W 3.26 -0.38 0.12", "W -4.75 2.70 -0.02", "Se -2.82 1.58 1.54", "Se -2.86 1.64 -1.64", "W -1.37 3.07 -0.02", "Se -1.59 4.78 1.74", "Se -1.59 4.80 -1.76", "W 1.25 2.89 0.03", "Se 2.98 1.72 1.66", "Se 2.90 1.64 -1.51", "Se 1.56 4.69 1.70", "Se 1.57 4.67 -1.66", "W -2.07 -2.44 -0.02", "Se 0.61 -0.86 0.81", "Se 0.00 -3.44 -1.21", "W 2.07 -2.68 0.09", "Se 3.35 -3.83 1.79", "Se 3.33 -3.77 -1.70", "W -5.04 -2.92 -0.01", "Se -3.26 -3.71 1.69", "Se -3.31 -3.71 -1.71", "Se -5.02 -1.06 1.72", "Se -5.07 -1.08 -1.79", "W -3.48 -0.39 -0.07"], "top_of_the_path": ["V -0.89 0.50 -0.07", "W 3.20 -0.33 0.00", "W -4.68 2.68 0.00", "Se -2.72 1.56 1.58", "Se -2.75 1.56 -1.60", "W -1.31 3.04 -0.02", "Se -1.57 4.78 1.72", "Se -1.57 4.78 -1.75", "W 1.29 2.89 -0.01", "Se 2.89 1.66 1.62", "Se 2.90 1.66 -1.61", "Se 1.58 4.71 1.67", "Se 1.59 4.71 -1.69", "W -1.94 -2.57 -0.01", "Se -0.01 -3.33 1.56", "Se -0.02 -2.62 -1.68", "W 1.89 -2.57 -0.03", "Se 3.30 -3.71 1.70", "Se 3.30 -3.74 -1.68", "W -5.01 -2.90 0.01", "Se -3.31 -3.74 1.71", "Se -3.31 -3.75 -1.69", "Se -4.97 -1.05 1.75", "Se -4.97 -1.05 -1.73", "W -3.34 -0.42 0.01"]}, "run_times": ["relaxation with r²SCAN+rVV10 in our DFT code (3 atoms): 8 s on 8 vCPUs (AMD EPYC).", "starting structures, relaxed by the learned potential PET-MAD-S 1.6 (74 atoms): 56 s on 4 vCPUs (AMD EPYC).", "r²SCAN+rVV10 relaxations in our DFT code, with searches for lower electronic states, 25 runs (74 to 75 atoms): 384 to 2,323 s each on 16 vCPUs (AMD EPYC, AMD EPYC 9755, Intel Xeon).", "a search for resting places and paths, by the learned potential PET-MAD-S 1.6 (75 atoms): 185 s on 8 vCPUs (Intel Xeon).", "r²SCAN+rVV10 climbing elastic band in our DFT code, with a search for lower electronic states at its top, 2 runs (75 atoms): 2,015 to 2,159 s each on 16 vCPUs (AMD EPYC).", "single points in our DFT code, with searches for lower electronic states, by r²SCAN+rVV10, rev-vdW-DF2, RPBE, 4 runs (1 to 75 atoms): 73 to 1,710 s each on 16 vCPUs (AMD EPYC, AMD EPYC 9755, Intel Xeon Platinum 8259CL).", "HSE06+rVV10 single point in our DFT code, started from r²SCAN+rVV10's, with searches for lower electronic states, 2 runs (75 atoms): 39 to 93 s each on one H100.", "single points in our DFT code, with searches for lower electronic states, by r²SCAN+rVV10 (74 atoms): 1,915 s on 16 vCPUs (AMD EPYC 9755).", "HSE06+rVV10 single point in our DFT code, started from r²SCAN+rVV10's, with searches for lower electronic states, 2 runs (1 to 74 atoms): 24 to 120 s each on one H200.", "r²SCAN+rVV10 relaxation of the solid metal in our DFT code (1 atoms): 11 s on 8 vCPUs (AMD EPYC)."]}